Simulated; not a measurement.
{"material": "amorphous Ti₆₀Al₁₆Te₂₄ oxide", "family": "optical oxide films and glasses", "design": {"base": "Ti", "second": "Al", "second_percent": 16, "third": "Te", "third_percent": 24, "fourth": null, "fourth_percent": 0}, "nominal_atomic_percent": {"Al": 5.48, "O": 65.75, "Te": 8.22, "Ti": 20.55}, "method": "One cell of this glass, which learned potentials quenched from the melt and DFT then relaxed. One cell's values scatter about the glass's. Springs kept the hot anions from pairing. So fast a quench leaves more disorder than a real glass has, and the composition may really crystallise or unmix. VASP then calculated the cells in r²SCAN+rVV10 at one k-point, without spin. A cell counts as relaxed if no force is over 0.15 eV/Å. A learned potential proposes how the ions follow a strain or a field, and directions in which it slides are pinned. That can leave one cell's modulus a fifth too high. The moduli are Voigt's averages, an upper bound. Neighbours are counted within 1.32 times the cation's usual distance to its three nearest anions, and their means are over the cations. The mean bond length averages each kind of bond's median. The formation energy is from the elements' crystals and molecules, whose runs had their own cutoff and k-meshes, with no correction. The electrons' responses are plain r²SCAN's. The spectrum is of independent electrons on a finer mesh, with the empty bands raised by HSE06's shift. Tauc's line is fitted where α is 30,000 to 200,000 per cm, and no gap is given where it ends well below the cells' lowest transitions. The index is at 633 nm, from ε∞ in a finite field, with that spectrum's dispersion.", "check_against_measurements": {"summary": "Against measurements on dense films and bulk glasses of oxides and oxynitrides, this method's mean error, and its root-mean-square error in a change, were: density 1% low and 5% (45 cases); Young's modulus 18% low and 21% (29 cases); index 1% high and 3% (34 cases); dielectric constant κ 3% low and 37% (76 cases); Tauc gap 13% low and 23% (31 cases, and 1 with no value). Over amorphous materials of all sorts, they were 1% high and 2% for 50 bond lengths, and 1% high and 13% for 53 coordination numbers. No formation energy or thermal conductivity was compared.", "properties": {"density": {"bar": "met", "least_change_taken_as_resolved": "12%"}, "Young's modulus": {"bar": "missed, with an error in a change of 21% (23% among films), against a bar of 11% and 64% for predicting no change", "least_change_taken_as_resolved": "26%"}, "refractive index": {"bar": "missed, with an error in a change of 4.1% among films, against a bar of 3.5% and 19% for predicting no change", "least_change_taken_as_resolved": "7%"}, "dielectric constant κ": {"bar": "missed, with an error in a change of 37% (45% among films), against a bar of 15% and 90% for predicting no change", "least_change_taken_as_resolved": "57%"}, "Tauc gap": {"bar": "missed, with an error in a change of 23%, against a bar of 9% and 39% for predicting no change", "least_change_taken_as_resolved": "26%"}, "mean bond length": {"bar": "missed, with an error in a change of 2.7% among films, against a bar of 2% and 22% for predicting no change", "least_change_taken_as_resolved": "4%"}, "mean coordination number": {"bar": "missed, with an error in a change of 13% (15% among films), against a bar of 10% and 69% for predicting no change", "least_change_taken_as_resolved": "17%"}}}, "atoms_in_the_cell": {"Al": 6, "O": 67, "Te": 8, "Ti": 21}, "density_g_per_cm3": 4.211, "youngs_modulus_gpa": 89.011, "mean_coordination": 5.114, "mean_bond_length_angstrom": 1.903, "formation_energy_ev_per_atom": -2.767, "static_dielectric_constant": 21.703, "refractive_index": 2.204, "tauc_gap_ev": 3.83, "bulk_modulus_gpa": 67.368, "shear_modulus_gpa": 34.775, "electronic_dielectric_constant": 4.592, "hse06_gap_between_levels_at_gamma_ev": 3.887, "failures": [], "structure_from_the_learned_potential": {"cubic_cell_side_angstrom": 10.863, "positions_angstrom": {"Al": [[0.379, 6.888, 10.211], [4.116, 7.547, 4.27], [10.129, 4.642, 5.157], [6.184, 1.29, 6.827], [2.553, 5.525, 0.763], [7.2, 3.818, 5.353]], "O": [[1.415, 4.426, 7.42], [0.011, 4.336, 3.551], [6.508, 4.637, 3.926], [0.818, 7.603, 8.57], [3.013, 6.345, 7.391], [9.918, 1.897, 2.414], [4.616, 9.866, 8.287], [0.287, 5.978, 5.644], [5.944, 2.592, 5.675], [1.553, 1.943, 3.341], [5.907, 1.504, 0.283], [7.13, 10.534, 9.931], [6.584, 4.745, 6.774], [5.416, 4.151, 1.624], [7.937, 0.293, 4.331], [5.521, 0.471, 2.79], [0.359, 10.488, 3.408], [1.824, 9.792, 9.366], [1.382, 7.005, 1.044], [6.269, 7.017, 7.617], [3.559, 0.938, 10.026], [8.72, 9.67, 6.06], [3.994, 3.907, 7.082], [1.783, 5.709, 9.94], [4.279, 1.107, 6.602], [1.498, 3.854, 1.158], [1.27, 1.172, 0.419], [7.026, 6.006, 0.01], [6.155, 10.471, 6.308], [7.399, 7.467, 5.372], [10.113, 8.148, 2.371], [7.273, 2.191, 2.33], [2.605, 4.283, 4.731], [5.906, 1.475, 8.589], [8.596, 5.121, 8.416], [4.577, 5.922, 5.203], [8.54, 2.891, 4.532], [9.661, 10.84, 0.652], [10.139, 8.293, 10.595], [9.633, 10.085, 8.621], [2.221, 2.92, 9.128], [4.165, 9.544, 0.155], [3.047, 5.229, 2.488], [8.271, 6.337, 2.535], [8.488, 5.278, 5.365], [3.613, 8.4, 2.642], [6.65, 3.738, 9.884], [3.597, 4.213, 10.696], [3.593, 2.001, 1.455], [4.946, 8.747, 5.237], [4.197, 6.592, 0.506], [2.025, 2.072, 6.062], [2.838, 10.577, 4.935], [9.113, 7.54, 7.64], [8.018, 1.554, 6.911], [9.807, 5.926, 10.848], [10.302, 3.167, 6.157], [5.413, 6.762, 3.084], [10.752, 0.612, 5.887], [6.931, 9.084, 3.351], [2.61, 9.029, 6.905], [2.432, 7.216, 4.688], [7.849, 8.611, 0.624], [1.372, 9.712, 1.295], [4.692, 5.404, 8.978], [4.44, 2.974, 3.759], [8.812, 3.385, 0.353]], "Te": [[7.324, 10.845, 2.55], [8.755, 3.378, 2.339], [10.152, 9.028, 7.146], [0.796, 2.628, 7.424], [7.295, 1.807, 9.891], [1.134, 8.284, 2.552], [2.675, 8.13, 8.539], [4.99, 8.084, 1.382]], "Ti": [[7.862, 6.284, 7.074], [2.885, 4.67, 8.781], [7.063, 9.315, 5.228], [5.083, 5.714, 7.124], [9.065, 1.37, 5.536], [2.512, 2.61, 0.104], [5.108, 10.78, 9.685], [5.469, 4.927, 10.723], [8.937, 9.698, 10.33], [1.359, 0.646, 4.687], [8.336, 4.923, 10.148], [5.226, 2.259, 2.074], [0.131, 0.548, 1.799], [7.166, 6.366, 3.88], [4.112, 10.07, 6.278], [3.951, 2.729, 5.761], [9.003, 7.357, 1.114], [2.457, 10.525, 10.794], [4.529, 4.805, 3.527], [1.633, 3.757, 3.08], [2.042, 5.833, 5.758]]}}, "structure_relaxed_by_dft": {"cubic_cell_side_angstrom": 10.873, "positions_angstrom": {"Al": [[0.401, 6.894, 10.236], [4.137, 7.468, 4.285], [10.148, 4.676, 5.181], [6.147, 1.331, 6.802], [2.57, 5.533, 0.814], [7.213, 3.831, 5.358]], "O": [[1.396, 4.427, 7.49], [10.853, 4.388, 3.557], [6.606, 4.664, 3.906], [0.839, 7.604, 8.596], [3.007, 6.353, 7.422], [9.959, 1.921, 2.392], [4.618, 9.87, 8.249], [0.239, 6.036, 5.722], [5.918, 2.632, 5.638], [1.583, 1.998, 3.422], [5.914, 1.524, 0.27], [7.114, 10.545, 9.948], [6.591, 4.74, 6.786], [5.476, 4.114, 1.591], [7.953, 0.307, 4.367], [5.557, 0.4, 2.799], [0.362, 10.538, 3.389], [1.833, 9.82, 9.34], [1.385, 7.018, 1.071], [6.244, 7.008, 7.62], [3.574, 0.926, 10.009], [8.67, 9.663, 6.141], [3.972, 3.924, 7.091], [1.813, 5.716, 9.983], [4.265, 1.144, 6.566], [1.543, 3.88, 1.191], [1.267, 1.188, 0.412], [7.027, 6.012, 10.842], [6.119, 10.525, 6.269], [7.424, 7.467, 5.422], [10.14, 8.181, 2.382], [7.295, 2.154, 2.349], [2.388, 4.241, 4.873], [5.886, 1.473, 8.577], [8.608, 5.099, 8.429], [4.615, 5.899, 5.212], [8.55, 2.907, 4.54], [9.65, 10.846, 0.633], [10.163, 8.305, 10.609], [9.633, 10.084, 8.626], [2.213, 2.928, 9.179], [4.149, 9.532, 0.138], [3.066, 5.243, 2.557], [8.321, 6.348, 2.532], [8.5, 5.291, 5.398], [3.636, 8.371, 2.659], [6.645, 3.733, 9.856], [3.635, 4.211, 10.732], [3.595, 1.913, 1.468], [4.944, 8.726, 5.241], [4.217, 6.587, 0.534], [2.011, 2.035, 6.146], [2.844, 10.607, 4.907], [9.088, 7.543, 7.715], [7.983, 1.606, 6.926], [9.831, 5.93, 10.862], [10.324, 3.189, 6.174], [5.482, 6.766, 3.077], [10.721, 0.617, 5.867], [7.001, 9.074, 3.399], [2.61, 9.026, 6.889], [2.443, 7.176, 4.702], [7.871, 8.606, 0.624], [1.369, 9.722, 1.277], [4.69, 5.415, 8.97], [4.408, 3.06, 3.712], [8.809, 3.372, 0.347]], "Te": [[7.386, 10.818, 2.598], [8.759, 3.364, 2.321], [10.119, 9.004, 7.165], [0.775, 2.635, 7.461], [7.282, 1.792, 9.86], [1.145, 8.315, 2.548], [2.678, 8.144, 8.529], [4.985, 8.111, 1.376]], "Ti": [[7.841, 6.282, 7.102], [2.874, 4.673, 8.806], [7.047, 9.314, 5.275], [5.059, 5.708, 7.033], [9.057, 1.418, 5.558], [2.501, 2.64, 0.145], [5.1, 10.771, 9.65], [5.473, 4.965, 10.597], [8.93, 9.69, 10.33], [1.344, 0.67, 4.697], [8.359, 4.925, 10.162], [5.232, 2.123, 2.049], [0.117, 0.534, 1.764], [7.243, 6.405, 3.903], [4.099, 10.089, 6.237], [3.922, 2.778, 5.731], [9.048, 7.369, 1.114], [2.452, 10.55, 10.777], [4.779, 4.771, 3.174], [1.642, 3.817, 3.182], [1.994, 5.839, 5.804]]}}, "run_times": ["melt and quench on the learned potential PET-MAD-S 1.6 (with VASP's single points, to correct its pressure), 6 runs (97 to 102 atoms): 6,753 to 7,272 s each on 4 vCPUs (AMD EPYC).", "r²SCAN+rVV10 relaxation in VASP, 6 runs (97 to 102 atoms): 565 to 4,329 s each on 16 vCPUs (AMD EPYC).", "r²SCAN response to a field in VASP, 4 runs (97 to 102 atoms): 1,241 to 2,219 s each on 16 vCPUs (AMD EPYC, Intel Xeon).", "r²SCAN+rVV10 force constants in VASP, 4 runs (97 to 102 atoms): 822 to 1,097 s each on 16 vCPUs (AMD EPYC, Intel Xeon).", "r²SCAN+rVV10 elastic constants in VASP, 6 runs (97 to 102 atoms): 1,127 to 2,126 s each on 16 vCPUs (AMD EPYC).", "HSE06 levels in VASP, 4 runs (97 to 102 atoms): 201 to 285 s each on 16 vCPUs (AMD EPYC, Intel Xeon).", "r²SCAN optical spectrum in VASP, 4 runs (97 to 102 atoms): 540 to 2,304 s each on 16 vCPUs (AMD EPYC, Intel Xeon)."]}